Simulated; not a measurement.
{"formula": "Ba2SnTeS5", "space_group": "Cmc2_1", "property": "band gap", "method": {"name": "HSE06, without phonons or spin–orbit coupling, but for the values that name the coupling", "program": "dft", "known_error": "In our tests HSE06 closed several narrow gaps, of up to 0.3 eV, and an optical one of 0.75 eV. A zero can also be false where the real crystal has a lower symmetry."}, "notes": ["The calculation keeps the crystal's symmetry, so it could miss a gap that needs orbitals or charges to order, or atoms to pair."], "structure": {"cell": {"a": 4.601, "b": 17.375, "c": 12.555}, "sites": [["Ba", "4a", 0, 0.1064, 0], ["Ba", "4a", 0, 0.1376, 0.3642], ["Sn", "4a", 0, 0.4448, 0.2589], ["Te", "4a", 0, 0.2159, 0.6433], ["S", "4a", 0, 0.029, 0.6823], ["S", "4a", 0, 0.2893, 0.0509], ["S", "4a", 0, 0.3208, 0.3507], ["S", "4a", 0, 0.3524, 0.6783], ["S", "4a", 0, 0.481, 0.9249]], "relaxed_in": "r²SCAN+rVV10", "starting_structure": "a calculated one from the Alexandria database"}, "values": {"band_gap_eV": 0.0, "band_gap_with_spin_orbit_eV": 0.0}, "ground_state": {"method": "r²SCAN+rVV10", "program": "dft", "energy_above_hull_meV_per_atom": 90, "band_gap_eV": 0.0, "band_gap_with_spin_orbit_eV": 0.0, "magnetic_order": "none"}, "notes_on_the_results": {"notes": ["When HSE06 is made self-consistent with spin–orbit coupling, there is still no gap."]}, "run_times": {"this_property": ["HSE06 single point with band energies (18 atoms, 48 k-points, bands at 3 k-points): 51 s on 32 vCPUs (AMD EPYC).", "r²SCAN+SOC single point with band energies (18 atoms, 81 k-points, with a search for the band edges over many further k-points): 48 s on 16 vCPUs (AMD EPYC).", "HSE06+SOC single point with band energies (18 atoms, 48 k-points, bands at 3 k-points): 9.6 min on 16 vCPUs (AMD EPYC).", "r²SCAN single point (18 atoms, 24 k-points): 16 s on 4 vCPUs (AMD EPYC).", "r²SCAN single point (18 atoms, 180 k-points): 19 s on 16 vCPUs (AMD EPYC).", "r²SCAN single point with band energies (18 atoms, 120 k-points, bands at 99 k-points): 38 s on 16 vCPUs (AMD EPYC).", "Together these used 3.5 vCPU-hours."]}}